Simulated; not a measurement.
{"formula": "MoNiP", "space_group": "Pnma", "property": "relaxed structure and formation energy", "method": {"name": "r²SCAN", "program": "dft", "known_error": "On compounds other than oxides and halides in our tests, it missed measured formation enthalpies by 0.06 eV per atom and volumes by 1.6% on average. Its competing phases and elements may have used any of our builds. Put on one zero, their energies agreed within 0.13 meV per atom in nine of ten, but about one magnetic run in fifty ended in another state."}, "notes": ["A learned potential took the relaxation's first steps, and DFT finished it. No distortion of lower symmetry was looked for, except any that an order of spins or orbitals brings, so the crystal may be unstable against one.", "The hull is built from a list of measured and predicted phases of these elements, in the same method. Most of those were relaxed by a learned potential and then loosely by DFT, which in a few left the potential's cell as it was.", "In our tests the cohesive energies of 22 transition metals missed by 0.4 eV per atom on average, and a compound carries its elements' errors in proportion.", "The states at the Fermi level are averaged over about 0.1 eV.", "The formation energy is relative to bcc Mo, ferromagnetic fcc Ni and black P (measured enthalpies usually start from red P or else from white P, which lies higher)."], "structure": {"cell": {"a": 5.755, "b": 3.623, "c": 6.989}, "sites": [["Mo", "4c", 0.0269, 0.25, 0.1725], ["Ni", "4c", 0.138, 0.25, 0.565], ["P", "4c", 0.2576, 0.25, 0.8813]], "relaxed_in": "r²SCAN", "before_relaxation": {"source": "a calculated one from the Open Quantum Materials Database", "space_group": "Pnma", "cell": {"a": 5.786, "b": 3.638, "c": 7.037}, "sites": [["Mo", "4c", 0.0264, 0.25, 0.1722], ["Ni", "4c", 0.1388, 0.25, 0.5644], ["P", "4c", 0.2573, 0.25, 0.8799]]}}, "values": {"formation_energy_eV_per_atom": -0.546, "energy_above_hull_meV_per_atom": 33, "cohesive_energy_eV_per_atom": 5.1, "band_gap_eV": 0.0, "states_at_fermi_level_per_eV_per_atom": 0.7, "unenhanced_sommerfeld_coefficient_mJ_per_K2_per_mol_of_atoms": 1.66, "density_g_per_cm3": 8.46, "volume_Å3_per_atom": 12.15, "magnetic_order": "none", "dimensions_of_bonding": 3, "is_polar": false, "nearest_neighbours_Å": {"Ni–P": 2.22, "Mo–P": 2.43}, "neighbours": {"Mo": "5 P (1 at 2.43, 2 at 2.47 and 2 at 2.64 Å), 6 Ni (4 at 2.75, 1 at 2.79 and 1 at 2.82 Å) and 4 Mo (2 at 3.03 and 2 at 3.07 Å) [1 more P at 3.48 Å]", "Ni": "4 P (1 at 2.22, 2 at 2.30 and 1 at 2.32 Å), 2 Ni at 2.57 Å and 6 Mo (4 at 2.75, 1 at 2.79 and 1 at 2.82 Å) [NiP₄ tetrahedron, angles 98 to 117°]", "P": "4 Ni (1 at 2.22, 2 at 2.30 and 1 at 2.32 Å) and 5 Mo (1 at 2.43, 2 at 2.47 and 2 at 2.64 Å)"}, "lowest_mixture_of_other_formulas": [{"formula": "MoNi3P2", "space_group": "Pmc2_1", "share_of_atoms": 0.5, "formation_energy_eV_per_atom": -0.56, "structure_is_by_analogy": true}, {"formula": "Mo2NiP", "space_group": "C2/m", "share_of_atoms": 0.333, "formation_energy_eV_per_atom": -0.415, "structure_is_from": "the Materials Project"}, {"formula": "MoP", "space_group": "P-6m2", "share_of_atoms": 0.167, "formation_energy_eV_per_atom": -0.709, "structure_is_from": "the Materials Project"}], "energy_above_that_mixture_meV_per_atom": -9}, "measured": ["Measured on MoNiP (Fe2P type, P-62m): band gap 0 eV (a metal, no gap).", "Measured on MoNiP (ordered Fe2P (C22) type, P-62m): density 8.26 g/cm³ (measured density).", "Measured on NiMoP (P-62m): volume 12.24 Å³/atom (diffraction)."], "notes_on_the_results": {"notes": ["Through its 5 P, Mo shares edges with 6 Mo and 6 Ni, and corners with 8 Mo (Mo–P–Mo 136 to 137°) and 8 Ni. Through its 4 P, Ni shares edges with 6 Mo and 2 Ni, and corners with 8 Mo and 8 Ni (Ni–P–Ni 104 to 128°).", "The crystal lies 33 meV per atom above another structure of this formula, a measured one (COD 9013392) in space group P-62m. That structure has a formation energy of −0.579 eV per atom and 12.1 Å³ per atom, and is listed with 9 atoms in its primitive cell. On its own mesh of k-points, that structure's gap is zero in r²SCAN.", "The relaxed crystal is itself among the listed phases, one built by analogy with a form of MoFeP.", "No lower state came from starting with parallel or opposed spins. The first, coarse run had moments, which died in the relaxation."]}, "run_times": {"relaxation_and_ground_state": ["The learned potential PET-OMat, first guess at the structure, which DFT may not use (12 atoms): 22 s on 4 vCPUs (AMD EPYC).", "r²SCAN single point, 10 runs (12 atoms): from 12 s (224 k-points, light settings) to 56 s (224 k-points, spin-polarised, light settings) on 4 vCPUs, summing to 4.4 min.", "r²SCAN single point, 3 runs (spin-polarised, light settings): from 9 s (12 atoms, 224 k-points) to 27 s (24 atoms, 120 k-points) on 16 vCPUs, summing to 49 s.", "r²SCAN relaxation, 2 runs (12 atoms, 280 k-points, spin-polarised, 8 steps): 17 to 29 s each on 16 vCPUs (AMD EPYC).", "r²SCAN single point with band energies (12 atoms, 320 k-points, bands at 270 k-points): 11 s on 16 vCPUs (AMD EPYC).", "Together these used 47 vCPU-minutes."]}}